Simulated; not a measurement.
{"formula": "La8As3Te4Se", "space_group": "R-3m", "property": "relaxed structure and formation energy", "method": {"name": "r²SCAN+rVV10", "program": "dft"}, "notes": ["A learned potential took the relaxation's first steps, and DFT finished it. No distortion of lower symmetry was looked for, except any that an order of spins or orbitals brings, so the crystal may be unstable against one.", "The values with spin–orbit coupling rest on a further run, with no atom moved. All the others leave it out.", "The hull is built from a list of measured and predicted phases of these elements, in the same method. Most of those were relaxed by a learned potential and then loosely by DFT, which in a few left the potential's cell as it was.", "The states at the Fermi level are averaged over about 0.1 eV.", "A label such as La1 counts that element's sites, in the structure's order.", "Our list of phases has no other structure of this formula, so none was compared."], "values": {"formation_energy_eV_per_atom": -1.949, "energy_above_hull_meV_per_atom": 0, "cohesive_energy_eV_per_atom": 5.43, "band_gap_eV": 0.0, "states_at_fermi_level_per_eV_per_atom": 0.41, "unenhanced_sommerfeld_coefficient_mJ_per_K2_per_mol_of_atoms": 0.96, "density_g_per_cm3": 6.37, "volume_Å3_per_atom": 31.37, "magnetic_order": "none", "formation_energy_with_spin_orbit_eV_per_atom": -1.947, "band_gap_with_spin_orbit_eV": 0.0, "states_at_fermi_level_with_spin_orbit_per_eV_per_atom": 0.41, "dimensions_of_bonding": 3, "is_polar": false, "nearest_neighbours_Å": {"La–As": 3.03, "La–Se": 3.07, "La–Te": 3.25}, "neighbours": {"La1": "3 As at 3.04 Å and 3 Te at 3.28 Å [LaAs₃Te₃ octahedron, angles 85 to 93°]", "La2": "2 As at 3.03 Å, 1 Se at 3.07 Å and 3 Te (1 at 3.25 and 2 at 3.29 Å) [LaAs₂SeTe₃ octahedron, angles 84 to 94°]", "As": "6 La (4 at 3.03 and 2 at 3.04 Å)", "Te1": "6 La at 3.25 Å", "Te2": "6 La (2 at 3.28 and 4 at 3.29 Å)", "Se": "6 La at 3.07 Å"}, "lowest_mixture_of_other_formulas": [{"formula": "La2AsTe", "space_group": "R-3m", "share_of_atoms": 0.5, "formation_energy_eV_per_atom": -1.906, "structure_is_from": "Alexandria"}, {"formula": "La4AsTe2Se", "space_group": "P2/m", "share_of_atoms": 0.5, "formation_energy_eV_per_atom": -1.989, "structure_is_from": "Alexandria"}], "energy_above_that_mixture_meV_per_atom": -2}, "structure": {"cell": {"a": 8.832, "c": 22.291}, "sites": [["La", "6c", 0, 0, 0.2408], ["La", "18h", 0.1646, 0.8354, 0.0923], ["As", "9d", 0.5, 0, 0.5], ["Te", "3a", 0, 0, 0], ["Te", "9e", 0.5, 0, 0], ["Se", "3b", 0, 0, 0.5]], "relaxed_in": "r²SCAN+rVV10", "before_relaxation": {"source": "a calculated one from the Alexandria database", "space_group": "R-3m", "cell": {"a": 8.861, "c": 22.32}, "sites": [["La", "6c", 0, 0, 0.2409], ["La", "18h", 0.1648, 0.8352, 0.0921], ["As", "9d", 0.5, 0, 0.5], ["Te", "3a", 0, 0, 0], ["Te", "9e", 0.5, 0, 0], ["Se", "3b", 0, 0, 0.5]]}}, "notes_on_the_results": {"notes": ["Through its 3 As and 3 Te, La1 shares edges with 12 La, and corners with 6 La (La–As/Te–La 180°). Through its 2 As, 3 Te and 1 Se, La2 shares edges with 12 La, and corners with 6 La (La–As/Se/Te–La 180°).", "The formation energy is relative to double hcp La, grey As, trigonal Te and trigonal Se.", "The relaxed crystal is itself among the listed phases, one from Alexandria.", "No lower state came from starting with parallel or opposed spins."], "on_the_method": {"known_error": "On compounds with a large volume per atom in our tests, it missed measured formation enthalpies by 0.06 eV per atom and volumes by 1.7% on average. Its competing phases and elements may have used any of our builds. Put on one zero, their energies agreed within 0.13 meV per atom in nine of ten, but about one magnetic run in fifty ended in another state."}}, "run_times": {"relaxation_and_ground_state": ["The learned potential PET-MAD, first guess at the structure, which DFT may not use (16 atoms): 15 s on 4 vCPUs (AMD EPYC).", "r²SCAN+rVV10 single point, 2 runs (16 atoms): 16 s (4×4×4 k-mesh, light settings) and 30 s (25 k-points, spin-polarised) on 4 vCPUs (AMD EPYC).", "r²SCAN+rVV10 single point, 9 runs: from 9 s to 30 s (both of those: 16 atoms, 4×4×4 k-mesh, spin-polarised, light settings) on 16 vCPUs (AMD EPYC), summing to 2.7 min.", "r²SCAN+rVV10 relaxation (16 atoms, 108 k-points, 4 steps): 20 s on 16 vCPUs (Intel Xeon).", "r²SCAN+rVV10 single point with band energies (16 atoms, 98 k-points, bands at 60 k-points): 28 s on 16 vCPUs (AMD EPYC).", "r²SCAN+rVV10 single point with density of states (16 atoms, 50 k-points, 400-point k-mesh for the density of states): 21 s on 16 vCPUs (AMD EPYC).", "r²SCAN+rVV10+SOC single point with density of states (16 atoms, 50 k-points, 400-point k-mesh for the density of states): 58 s on 16 vCPUs (AMD EPYC).", "Together these used 81 vCPU-minutes."]}}